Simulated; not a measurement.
{"formula": "Nb4BC2", "space_group": "Cmcm", "property": "relaxed structure and formation energy", "method": {"name": "r²SCAN", "program": "dft", "known_error": "On alloys and other crystals with few anions or none in our tests, it missed measured formation enthalpies by 0.05 eV per atom and volumes by 1.5% on average. Its competing phases and elements may have used any of our builds. Put on one zero, their energies agreed within 0.13 meV per atom in nine of ten, but about one magnetic run in fifty ended in another state."}, "notes": ["A learned potential took the relaxation's first steps, and DFT finished it. No distortion of lower symmetry was looked for, except any that an order of spins or orbitals brings, so the crystal may be unstable against one.", "The hull is built from a list of measured and predicted phases of these elements, in the same method. Most of those were relaxed by a learned potential and then loosely by DFT, which in a few left the potential's cell as it was.", "In our tests the cohesive energies of 22 transition metals missed by 0.4 eV per atom on average, and a compound carries its elements' errors in proportion.", "The states at the Fermi level are averaged over about 0.1 eV.", "A label such as Nb1 counts that element's sites, in the structure's order.", "The formation energy is relative to bcc Nb, α-rhombohedral B and graphite.", "Our list of phases has no other structure of this formula, so none was compared."], "structure": {"cell": {"a": 3.206, "b": 10.261, "c": 10.736}, "sites": [["Nb", "4a", 0, 0, 0], ["Nb", "4c", 0, 0.4439, 0.25], ["Nb", "8f", 0, 0.2738, 0.6167], ["B", "4c", 0, 0.1016, 0.25], ["C", "8f", 0, 0.361, 0.0644]], "relaxed_in": "r²SCAN", "before_relaxation": {"source": "a calculated one from the Alexandria database", "space_group": "Cmcm", "cell": {"a": 3.22, "b": 10.324, "c": 10.778}, "sites": [["Nb", "4a", 0, 0, 0], ["Nb", "4c", 0, 0.446, 0.25], ["Nb", "8f", 0, 0.2724, 0.6169], ["B", "4c", 0, 0.1038, 0.25], ["C", "8f", 0, 0.3622, 0.0644]]}}, "values": {"formation_energy_eV_per_atom": -0.656, "energy_above_hull_meV_per_atom": 53, "cohesive_energy_eV_per_atom": 7.39, "band_gap_eV": 0.0, "states_at_fermi_level_per_eV_per_atom": 0.34, "unenhanced_sommerfeld_coefficient_mJ_per_K2_per_mol_of_atoms": 0.81, "density_g_per_cm3": 7.64, "volume_Å3_per_atom": 12.61, "magnetic_order": "none", "dimensions_of_bonding": 3, "is_polar": false, "nearest_neighbours_Å": {"Nb–C": 2.14, "Nb–B": 2.28}, "neighbours": {"Nb1": "4 C at 2.25 Å, 2 B at 2.88 Å and 12 Nb at 3.08 to 3.21 Å [NbC₄B₂ octahedron, uneven bonds, angles 87 to 93°]", "Nb2": "2 C at 2.17 Å, 2 B at 2.28 Å and 12 Nb at 3.10 to 3.23 Å", "Nb3": "3 C (1 at 2.14 and 2 at 2.19 Å), 2 B at 2.50 Å and 11 Nb at 2.86 to 3.23 Å", "B": "8 Nb (2 at 2.28, 4 at 2.50 and 2 at 2.88 Å)", "C": "6 Nb at 2.14 to 2.25 Å"}, "lowest_mixture_of_other_formulas": [{"formula": "Nb6C5", "space_group": "P3_112", "share_of_atoms": 0.393, "formation_energy_eV_per_atom": -0.702, "structure_is_by_analogy": true}, {"formula": "Nb2C", "space_group": "Pnma", "share_of_atoms": 0.321, "formation_energy_eV_per_atom": -0.591, "structure_is_from": "the Materials Project"}, {"formula": "NbB", "space_group": "Cmcm", "share_of_atoms": 0.286, "formation_energy_eV_per_atom": -0.851, "structure_is_from": "the Materials Project"}], "energy_above_that_mixture_meV_per_atom": 53}, "notes_on_the_results": {"notes": ["Through its 4 C, Nb1 shares edges with 4 Nb, and corners with 12 Nb (Nb–C–Nb 89 to 177°). Through its 2 C, Nb2 shares corners with 10 Nb (Nb–C–Nb 91 to 178°). Through its 3 C, Nb3 shares edges with 3 Nb, and corners with 9 Nb (Nb–C–Nb 89 to 178°). That count leaves out B.", "No lower state came from starting with parallel spins."]}, "run_times": {"relaxation_and_ground_state": ["The learned potential PET-MAD, first guess at the structure, which DFT may not use (14 atoms): 15 s on 4 vCPUs (AMD EPYC).", "r²SCAN single point, 4 runs (14 atoms): from 9 s (192 k-points, light settings) to 18 s (192 k-points, spin-polarised, light settings) on 4 vCPUs (AMD EPYC), summing to 58 s.", "r²SCAN single point (14 atoms, 576 k-points): 10 s on 16 vCPUs (AMD EPYC).", "r²SCAN relaxation, 2 runs (14 atoms): 10 s (240 k-points, 7 steps) and 15 s (576 k-points, 4 steps) on 16 vCPUs (AMD EPYC).", "r²SCAN single point with band energies (14 atoms, 240 k-points, bands at 240 k-points): 12 s on 16 vCPUs (AMD EPYC).", "Together these used 17 vCPU-minutes."]}}